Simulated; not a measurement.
{"formula": "YCoAl2", "space_group": "Cmmm", "property": "magnetocrystalline anisotropy and orbital moments", "method": {"name": "r²SCAN with spin–orbit coupling, in the projected form, by second variation, summed by tetrahedra", "program": "dft", "known_error": "On 20 ferromagnetic metals in our tests, given their measured structures and orders, it had the measured easy direction for 16 and the anisotropy constant within a factor of two for 10, but another order can reverse its sign. r²SCAN has no unique form for spins that can tilt. On 60 random magnets with small cells, in the DFT code but with smearing, older PAW data and coarser k-meshes, the spin–orbit part in its multicollinear form, which we trust less, differed from the projected form's by a median of 21%, and had the other sign for 6. In the projected form, second variation came within 10% of self-consistent runs for 56 of the 58 of those that had both."}, "notes": ["The anisotropy is for 0 K, and includes the dipolar energy. We haven't tested the orbital moments against measurements.", "The remaining notes are on the crystal's structure and ground state.", "r²SCAN puts the magnetic metals Cr, Fe and Co too low in energy beside many of their compounds, so one that has been made can seem unstable, most of all where that element is among its competing phases.", "r²SCAN can give a metal moments that are too large, or that the real one lacks, and can choose the wrong order."], "values": {"anisotropy_constant_MJ_per_m3": 0.19, "anisotropy_energy_meV_per_magnetic_atom": 0.085, "easy_axis": "c", "hard_axis": "[1 −4 0]", "direction_is_clear_of_the_k_point_error": true, "orbital_moments_μB": {"spins along c": {"Co": 0.065}, "spins along [1 0.01 0]": {"Co": 0.06}}}, "structure": {"cell": {"a": 4.142, "b": 18.084, "c": 3.934}, "sites": [["Y", "4i", 0, 0.3573, 0], ["Co", "4j", 0, 0.0734, 0.5], ["Al", "2a", 0, 0, 0], ["Al", "2c", 0.5, 0, 0.5], ["Al", "4j", 0, 0.2081, 0.5]], "relaxed_in": "r²SCAN", "starting_structure": "a calculated one from the Open Quantum Materials Database"}, "ground_state": {"method": "r²SCAN", "program": "dft", "energy_above_hull_meV_per_atom": 69, "magnetic_order": "antiferromagnetic"}, "notes_on_the_results": {"notes": ["In the calculated order, spins are opposed in all of the Co–Co pairs at 2.66 Å. The real crystal's pattern can be another.", "Spin–orbit coupling is added to the collinear state by second variation. In r²SCAN the spin moments within atomic spheres are Co ±1.16 μB.", "The easiest direction is c. Spins along [1 0.01 0] cost 0.085 meV per magnetic atom more, and along [1 −4 0], the hardest, 0.176. The barrier between the first two is K = 0.186 MJ/m³, to within about 0.008 from the k-points and how they are summed. The order has less symmetry than the crystal, and this is for the domain whose spins are reversed by the shortest step along [1 −1 0] and kept by that along [110].", "In meV per magnetic atom, the energy along [1 0.01 0] less that along c is made of +0.078 from spin–orbit coupling in second variation with smearing, +0.007 from removing the smearing and +0.000 from the dipolar fields between the atoms (without a sample's shape). Half the change in each element's spin–orbit energy is Y +0.016, Co +0.060, Al +0.002. That splits what two elements cause together equally between them, and would add up to the first part if second order were exact.", "Orbital moments are means over a site's atoms, projected on orthogonalised (Löwdin) atomic orbitals, in second variation, and positive where parallel to the atom's spin.", "The dipolar part is summed over the spin density of the run without spin–orbit coupling. It leaves out each atom's field on itself, taking an atom to be all the points that lie nearest to it.", "In its projected form, r²SCAN sees the spin density only along the direction that is being tested, so a tilt of the spins away from that direction has no exchange field.", "The finest k-mesh has 1,176 points. The directions' energies are summed on it by tetrahedra, which have no smearing but converge more slowly with the k-mesh. The density, the spin and orbital moments and the elements' shares have a Gaussian smearing of 0.1 eV. The PAW data and the cutoff, of 561 eV, are the defaults of the DFT code.", "The remaining notes are on the crystal's structure and ground state.", "Another structure of this formula, one from the Materials Project in space group Cmcm, lies 54 meV per atom below the crystal."]}, "run_times": {"this_property": ["r²SCAN single point (16 atoms, 147 k-points, spin-polarised): 36 s on 8 vCPUs (Intel Xeon).", "NumPy and SciPy, dipolar sum over the spin density: 9 s on 8 vCPUs (Intel Xeon).", "r²SCAN single point with force-theorem magnetic anisotropy, continued from the converged state (16 atoms, 147 k-points, 1,176-point k-mesh for the non-self-consistent bands, spin-polarised): 4.9 min on 8 vCPUs (Intel Xeon).", "Together these used 45 vCPU-minutes."]}}